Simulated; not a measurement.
{"material": "amorphous SiO₂/largely crystalline HfO₂ with an oxide layer of 75% Yb and 25% Mg", "family": "dipole layers between amorphous silica and largely crystalline hafnia", "design": {"dopant": "Mg", "codopant": "Yb", "share": 75}, "added_cations_1e14_per_cm2": {"Mg": 1.81, "Yb": 5.44}, "method": "Learned potentials made this structure. NEP89 quenched the two films, and PET-MAD relaxed them, and then, with every mass set to 25 u, melted the middle of the stack at 5000 K, held it at 3200 K for 4.5 ps, cooled it to 1400 K in 9 ps and then to 100 K, and relaxed it. r²SCAN in VASP at 420 eV (PAW, Γ point, dipole correction) then relaxed it for up to 12 steps, towards 0.12 eV/Å. Atoms tagged 0 stayed where the potentials put them, and those tagged 2 moved as one body. A threshold shift is the vacuum step of a blank, which is the same stack with a layer of HfO₂, less this stack's. The learned potential is poor for open 4f shells, so it melted Lu in place of Yb, and only the DFT relaxation tells the two apart. There Yb is trivalent, with its 4f electrons held in the core, so their levels are left out of the gap. Our DFT code has no PAW file of Eu, Gd or Yb with 4f in the core, so VASP calculated these cells. The undoped ones are our DFT code's.", "check_against_measurements": "This method missed its check: for six elements, differences between mean shifts were 0.32 V off, where 0.25 was allowed and predicting no change gives 0.44. That supports a large change's direction, and not its size. The other quantities are unchecked. No measured shift was compared for Yb.", "limits": "There is no silicon channel, gate metal or fixed charge, and the layer was put at the interface by hand. The potentials have no explicit long-range electrostatics. PET-MAD's energies favour large dipoles more than r²SCAN's do, so it probably exaggerates differences between layers. The slab's free faces can set its gap. The melt's height is fixed by an assumed volume for each oxide, which the added thickness mostly repeats.", "note": "This is one small glass. Its step scatters from glass to glass by 0.6 to 1.2 V, depending on the layer, so only the mean of many is a prediction. A state's shares are of its weight inside VASP's PAW spheres, and another division would give other shares.", "zero_of_the_shifts": "The blank only adds HfO₂ to HfO₂, which should shift nothing, yet its vacuum step lies 0.26 ± 0.05 V from that of the stack with no layer, for an unknown cause. So the zero of these shifts is unsure by about that much, and those from the blank were mostly more negative than the measured ones.", "threshold_shift_of_all_cells_V": {"mean": -0.277, "standard_error": 0.067, "cells": 126, "mean_from_the_stack_with_no_layer": -0.003}, "r2SCAN": {"vacuum_step_hafnia_less_silica_eV": 1.141, "slab_gap_eV": 2.906, "highest_filled_state_shares": {"O": 0.9, "Si": 0.0, "Hf": 0.1, "Yb": 0.01, "Mg": 0.0}, "lowest_empty_state_shares": {"O": 0.44, "Si": 0.27, "Hf": 0.03, "Yb": 0.25, "Mg": 0.01}, "threshold_shift_V": -1.595, "largest_force_left_eV_per_angstrom": 0.105, "dopants": {"Mg": {"effective_coordination_number": 3.93, "oxygen_bond_angstrom": 2.036, "share_of_its_oxygens_on_Si": 0.62, "share_of_its_oxygens_on_Hf": 0.5}, "Yb": {"effective_coordination_number": 4.85, "oxygen_bond_angstrom": 2.176, "share_of_its_oxygens_on_Si": 0.52, "share_of_its_oxygens_on_Hf": 0.63}}, "Si_O_Si_bridges": 39, "oxygens_on_one_Si": 18, "O_O_bonds": 0}, "structure_from_the_learned_potentials": {"cell_angstrom": [10.5, 10.5, 29.0], "elements": "O O Si Si Si O O O Si O O Si O O Si O Si O Si Si O O O O O Si O Si O O O O Si O Si Si O O Si O O O O Si O O O O O O Si O O Si O O O O O O Si O Si O Si Si O O O Si Si O O O O O O O Hf O O Hf O Hf O Hf Hf O Hf O Hf Hf O O Hf O O O Hf O O O O O O Hf O O Hf O O Hf O O Hf O Hf O Hf O Hf Hf Hf O Hf O Hf O O O Hf O O O O O O O O O Hf O O Hf O O Yb Yb Yb O O O Mg O Yb Yb Yb O O O O O Mg", "tags": "1110001110011001101110100001111000000010001001111010111100111110101110002211112111212211122112112221222112211121111121111221221112121211221111121111111111111111111", "positions_angstrom": [[4.6, 9.411, 16.536], [9.124, 10.346, 10.914], [4.142, 6.358, 14.332], [5.177, 0.056, 6.813], [10.236, 8.836, 7.199], [8.065, 0.122, 8.512], [2.892, 0.248, 14.296], [2.099, 2.471, 10.053], [6.508, 2.985, 11.21], [1.141, 4.42, 7.593], [4.697, 5.555, 5.633], [1.427, 0.873, 14.154], [7.608, 4.156, 11.544], [2.021, 5.082, 5.228], [1.091, 3.98, 6.026], [3.816, 7.136, 12.986], [5.796, 8.6, 15.726], [6.965, 6.523, 6.776], [7.679, 0.244, 10.095], [4.94, 4.679, 9.476], [10.429, 8.022, 10.957], [5.476, 10.496, 8.376], [8.69, 6.77, 9.229], [4.266, 1.364, 6.414], [8.49, 2.088, 6.784], [3.159, 6.142, 5.758], [2.283, 10.496, 5.443], [4.921, 9.877, 9.778], [1.113, 1.571, 12.72], [3.801, 0.492, 10.193], [5.408, 5.823, 10.46], [9.384, 10.019, 6.403], [2.674, 8.983, 5.956], [4.204, 9.258, 6.534], [2.622, 1.268, 6.426], [8.585, 3.684, 6.44], [8.774, 4.814, 7.62], [2.877, 6.382, 7.346], [2.35, 0.974, 9.63], [6.706, 0.15, 6.207], [2.934, 7.616, 5.075], [1.292, 8.655, 6.788], [0.716, 4.596, 15.779], [8.154, 0.487, 6.934], [1.854, 2.555, 5.848], [10.222, 7.413, 14.831], [3.248, 4.952, 9.433], [4.229, 8.46, 9.891], [7.389, 1.689, 10.783], [9.471, 7.399, 7.006], [4.41, 3.702, 13.214], [7.084, 4.106, 5.849], [9.982, 5.394, 10.992], [0.16, 8.962, 15.247], [6.4, 9.861, 10.554], [5.449, 3.243, 10.018], [10.009, 3.853, 5.594], [5.543, 4.683, 7.996], [8.925, 1.825, 14.143], [1.079, 6.398, 9.321], [10.107, 6.684, 10.051], [3.28, 4.317, 12.25], [10.453, 9.521, 10.3], [2.164, 1.002, 7.986], [9.21, 4.142, 11.675], [2.068, 5.464, 8.409], [9.855, 2.802, 11.098], [1.266, 10.43, 10.373], [5.617, 2.83, 12.54], [8.352, 6.4, 7.639], [6.032, 5.204, 6.523], [10.206, 9.215, 8.78], [9.343, 3.353, 22.281], [1.837, 10.213, 21.662], [10.075, 1.862, 20.349], [9.867, 6.444, 17.381], [2.158, 6.776, 18.018], [4.395, 4.547, 16.823], [3.28, 8.614, 22.11], [2.802, 5.944, 15.155], [0.062, 8.594, 19.47], [1.116, 6.566, 16.237], [9.922, 8.697, 23.925], [5.949, 3.58, 21.126], [1.868, 1.618, 23.587], [3.049, 1.577, 21.924], [8.552, 1.829, 18.612], [4.966, 5.708, 20.84], [4.57, 0.783, 15.203], [4.097, 3.395, 22.077], [8.654, 1.434, 22.076], [0.673, 0.058, 19.87], [2.824, 8.163, 20.15], [6.778, 4.769, 22.821], [5.995, 10.46, 20.966], [3.827, 1.683, 16.776], [9.734, 7.047, 22.04], [7.18, 7.76, 23.852], [5.905, 6.633, 22.9], [6.065, 9.82, 14.631], [9.848, 10.188, 21.786], [1.473, 3.569, 21.787], [1.949, 8.665, 23.741], [6.748, 2.211, 22.228], [6.24, 1.938, 15.316], [0.594, 6.94, 23.5], [1.691, 6.829, 21.802], [4.668, 1.394, 20.348], [6.151, 7.504, 19.84], [2.373, 5.135, 20.069], [1.86, 5.044, 23.81], [3.592, 1.846, 18.733], [7.749, 4.384, 20.319], [2.332, 3.463, 18.194], [9.743, 3.54, 14.94], [7.534, 9.046, 20.111], [8.688, 5.257, 22.042], [1.479, 8.61, 16.129], [0.864, 3.517, 19.738], [7.565, 6.739, 18.611], [1.086, 6.945, 19.811], [2.991, 5.19, 22.101], [0.48, 3.402, 23.481], [9.93, 0.327, 18.359], [8.35, 8.556, 22.447], [9.864, 1.436, 23.769], [3.546, 8.73, 18.262], [10.213, 5.326, 20.056], [9.988, 3.412, 18.246], [7.347, 10.35, 22.445], [3.929, 5.174, 18.68], [9.884, 5.227, 23.822], [2.488, 10.422, 18.612], [5.364, 8.405, 21.663], [7.389, 6.87, 21.455], [5.141, 9.354, 19.282], [3.91, 6.78, 23.162], [4.276, 0.037, 22.348], [8.232, 4.797, 15.452], [7.484, 1.242, 20.118], [8.657, 5.058, 18.572], [7.503, 3.52, 17.761], [7.61, 0.516, 17.412], [0.656, 10.286, 23.375], [1.017, 2.038, 15.242], [5.064, 4.96, 14.066], [7.839, 0.404, 15.355], [1.465, 3.342, 11.717], [3.725, 6.831, 11.001], [3.788, 2.706, 14.325], [5.211, 7.201, 15.205], [9.967, 4.257, 13.134], [8.56, 6.776, 15.814], [2.067, 1.816, 20.114], [8.622, 9.054, 18.14], [2.602, 3.524, 15.99], [6.28, 3.892, 16.059], [4.892, 3.527, 19.236], [7.231, 8.234, 16.365], [9.409, 9.542, 16.053], [4.778, 6.972, 18.377], [0.396, 10.065, 14.052], [9.67, 1.287, 12.36]]}, "structure_after_r2SCAN": {"cell_angstrom": [10.5, 10.5, 29.0], "elements": "O O Si Si Si O O O Si O O Si O O Si O Si O Si Si O O O O O Si O Si O O O O Si O Si Si O O Si O O O O Si O O O O O O Si O O Si O O O O O O Si O Si O Si Si O O O Si Si O O O O O O O Hf O O Hf O Hf O Hf Hf O Hf O Hf Hf O O Hf O O O Hf O O O O O O Hf O O Hf O O Hf O O Hf O Hf O Hf O Hf Hf Hf O Hf O Hf O O O Hf O O O O O O O O O Hf O O Hf O O Yb Yb Yb O O O Mg O Yb Yb Yb O O O O O Mg", "tags": "1110001110011001101110100001111000000010001001111010111100111110101110002211112111212211122112112221222112211121111121111221221112121211221111121111111111111111111", "positions_angstrom": [[4.372, 9.407, 16.73], [9.106, 10.359, 10.908], [3.915, 6.333, 14.472], [5.177, 0.056, 6.813], [10.236, 8.836, 7.199], [8.065, 0.122, 8.512], [2.716, 0.221, 14.469], [2.031, 2.446, 10.115], [6.446, 2.989, 11.292], [1.141, 4.42, 7.593], [4.697, 5.555, 5.633], [1.245, 0.824, 14.285], [7.557, 4.147, 11.621], [2.021, 5.082, 5.228], [1.091, 3.98, 6.026], [3.638, 7.07, 13.076], [5.56, 8.59, 15.916], [6.965, 6.523, 6.776], [7.662, 0.26, 10.103], [4.935, 4.685, 9.486], [10.405, 8.025, 10.959], [5.476, 10.496, 8.376], [8.684, 6.764, 9.227], [4.266, 1.364, 6.414], [8.49, 2.088, 6.784], [3.159, 6.142, 5.758], [2.283, 10.496, 5.443], [4.908, 9.866, 9.786], [0.967, 1.438, 12.795], [3.801, 0.507, 10.174], [5.375, 5.839, 10.472], [9.384, 10.019, 6.403], [2.674, 8.983, 5.956], [4.204, 9.258, 6.534], [2.622, 1.268, 6.426], [8.585, 3.684, 6.44], [8.774, 4.814, 7.62], [2.877, 6.382, 7.346], [2.331, 0.972, 9.646], [6.706, 0.15, 6.207], [2.934, 7.616, 5.075], [1.292, 8.655, 6.788], [0.491, 4.564, 15.953], [8.154, 0.487, 6.934], [1.854, 2.555, 5.848], [9.988, 7.398, 15.001], [3.25, 4.93, 9.405], [4.195, 8.455, 9.945], [7.324, 1.675, 10.848], [9.471, 7.399, 7.006], [4.284, 3.685, 13.314], [7.084, 4.106, 5.849], [9.916, 5.412, 11.06], [-0.067, 8.94, 15.438], [6.395, 9.841, 10.539], [5.444, 3.258, 10.048], [10.009, 3.853, 5.594], [5.543, 4.683, 7.996], [8.742, 1.826, 14.257], [1.05, 6.362, 9.333], [10.085, 6.666, 10.087], [3.218, 4.293, 12.257], [10.437, 9.525, 10.307], [2.164, 1.002, 7.986], [9.162, 4.164, 11.779], [2.068, 5.464, 8.409], [9.806, 2.812, 11.213], [1.275, 10.396, 10.358], [5.519, 2.862, 12.605], [8.352, 6.4, 7.639], [6.032, 5.204, 6.523], [10.206, 9.215, 8.78], [9.068, 3.355, 22.455], [1.562, 10.216, 21.836], [9.816, 1.866, 20.531], [9.602, 6.408, 17.518], [1.884, 6.713, 18.189], [4.169, 4.555, 16.99], [3.004, 8.616, 22.285], [2.561, 5.907, 15.265], [-0.178, 8.587, 19.642], [0.868, 6.535, 16.42], [9.646, 8.7, 24.1], [5.675, 3.613, 21.333], [1.593, 1.621, 23.761], [2.774, 1.58, 22.098], [8.302, 1.836, 18.807], [4.704, 5.716, 21.04], [4.356, 0.765, 15.413], [3.822, 3.398, 22.251], [8.379, 1.437, 22.25], [0.413, 0.062, 20.063], [2.562, 8.154, 20.324], [6.503, 4.772, 22.995], [5.718, 10.473, 21.158], [3.59, 1.69, 16.946], [9.459, 7.05, 22.214], [6.905, 7.763, 24.026], [5.63, 6.636, 23.074], [5.848, 9.814, 14.825], [9.573, 10.191, 21.96], [1.197, 3.572, 21.961], [1.674, 8.668, 23.915], [6.472, 2.21, 22.37], [6.006, 1.94, 15.445], [0.319, 6.942, 23.675], [1.416, 6.832, 21.976], [4.366, 1.374, 20.523], [5.889, 7.507, 20.038], [2.116, 5.133, 20.247], [1.585, 5.047, 23.984], [3.32, 1.844, 18.919], [7.485, 4.382, 20.496], [2.091, 3.468, 18.352], [9.544, 3.547, 15.062], [7.262, 9.045, 20.286], [8.412, 5.26, 22.216], [1.244, 8.569, 16.325], [0.613, 3.519, 19.922], [7.324, 6.738, 18.836], [0.839, 6.939, 20.0], [2.716, 5.192, 22.276], [0.204, 3.404, 23.655], [9.653, 0.314, 18.575], [8.075, 8.559, 22.621], [9.588, 1.439, 23.943], [3.302, 8.738, 18.474], [9.963, 5.335, 20.226], [9.732, 3.409, 18.454], [7.072, 10.353, 22.619], [3.666, 5.165, 18.855], [9.609, 5.23, 23.996], [2.233, 10.423, 18.801], [5.089, 8.408, 21.838], [7.11, 6.873, 21.644], [4.868, 9.365, 19.474], [3.634, 6.783, 23.336], [4.0, 0.04, 22.523], [8.011, 4.757, 15.53], [7.221, 1.218, 20.282], [8.408, 5.063, 18.78], [7.276, 3.546, 17.917], [7.39, 0.556, 17.551], [0.38, 10.289, 23.549], [0.839, 2.055, 15.297], [4.868, 4.948, 14.207], [7.626, 0.419, 15.509], [1.413, 3.217, 11.856], [3.668, 6.793, 11.083], [3.583, 2.702, 14.395], [4.95, 7.22, 15.336], [9.862, 4.263, 13.257], [8.325, 6.746, 15.969], [1.798, 1.83, 20.285], [8.39, 9.042, 18.343], [2.404, 3.523, 16.149], [6.058, 3.879, 16.234], [4.613, 3.529, 19.436], [6.986, 8.192, 16.557], [9.175, 9.537, 16.226], [4.503, 6.975, 18.585], [0.208, 10.026, 14.235], [9.508, 1.294, 12.482]]}, "run_times": ["melt and quench of 2 cells with the learned potential PET-MAD, 64 runs (163 atoms): 2,110 to 5,695 s each on 4 vCPUs (AMD EPYC, Intel Xeon).", "r²SCAN relaxation in VASP, 128 runs (163 atoms): 940 to 15,876 s each on 16 vCPUs (AMD EPYC, Intel Xeon).", "HSE06 single point in VASP, 4 runs (163 atoms): 1,570 to 2,206 s each on 16 vCPUs (AMD EPYC)."]}